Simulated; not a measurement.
{"formula": "AgAlTe2", "space_group": "Pmn2_1", "property": "dielectric response", "method": {"name": "r²SCAN perturbation theory for the field, and r²SCAN+rVV10 finite displacements for the vibrations, at 0 K", "program": "dft", "known_error": "In our tests against measurements, in r²SCAN, electronic permittivities over 5, in transition metals' compounds, were typically 16% too high (12 crystals), and static ones under 20 in those compounds were 13% off (10, mostly measured at room temperature)."}, "notes": ["In our tests on crystals that have gaps under 1.5 eV and no Pb or Bi, the electronic permittivity was up to 40% off.", "The indices and the reflectance, at normal incidence, hold well below the gap and above the vibrations, and the polarisability is by Clausius and Mossotti's relation. A single permittivity is a mean over directions, and the single index and the reflectance follow from the mean electronic permittivity. The principal indices are listed lowest first, and the birefringence is their spread.", "Tensors have x along a and y in the plane of a and b, and a Born tensor is that of the atom at its site's listed position, with a row for each direction of the field. An element's sites are numbered in the structure's order.", "The listed frequencies are harmonic, at Γ and transverse, with each degenerate set given once. Stability away from Γ wasn't calculated.", "The static permittivity is for a cell that keeps its shape, so it leaves out any part from a piezoelectric strain.", "The values leave out spin–orbit coupling.", "The remaining notes are on the crystal's structure and ground state.", "r²SCAN+rVV10 puts Cu's and Ag's filled d levels too high, so such a compound's gap is typically 0.6 to 1.1 eV too narrow, and can close."], "caution": "Some of these results are doubtful; see the notes after them.", "structure": {"cell": {"a": 4.399, "b": 8.867, "c": 6.255}, "sites": [["Ag", "2a", 0, 0.1382, 0], ["Al", "2a", 0, 0.6304, 0.0398], ["Te", "2a", 0, 0.3835, 0.2838], ["Te", "2a", 0, 0.8753, 0.2414]], "relaxed_in": "r²SCAN+rVV10", "starting_structure": "a calculated one from the Alexandria database"}, "values": {"static_permittivity": 10.9, "electronic_permittivity": 8.85, "ionic_permittivity": 2.01, "refractive_index": 2.97, "principal_refractive_indices": [2.948, 2.981, 2.994], "birefringence": 0.046, "reflectance_below_the_gap": 0.247, "electronic_polarisability_Å3_per_formula_unit": 21.1, "static_permittivity_tensor": [[11.4, 0, 0], [0, 10.4, 0], [0, 0, 10.8]], "electronic_permittivity_tensor": [[8.89, 0, 0], [0, 8.69, 0], [0, 0, 8.96]], "born_charges_e": [{"site": "Ag", "mean": 1.06, "tensor": [[1.1, 0, 0], [0, 1.01, -0.04], [0, -0.17, 1.07]]}, {"site": "Al", "mean": 2.49, "tensor": [[2.61, 0, 0], [0, 2.53, 0.34], [0, -0.15, 2.32]]}, {"site": "Te1", "mean": -1.9, "tensor": [[-2.37, 0, 0], [0, -1.46, 0.56], [0, 0.72, -1.86]]}, {"site": "Te2", "mean": -1.65, "tensor": [[-1.34, 0, 0], [0, -2.08, -0.36], [0, -0.03, -1.53]]}], "infrared_active_frequencies_cm-1": [35, 35, 53, 66, 91, 107, 117, 123, 129, 142, 142, 145, 240, 265, 306, 357, 364], "permittivity_that_each_adds": [0.01, 0.0, 0.07, 0.0, 0.09, 0.02, 0.0, 0.0, 0.07, 0.17, 0.15, 0.0, 0.69, 0.37, 0.07, 0.25, 0.04], "other_optical_frequencies_cm-1": [18, 65, 147, 219], "highest_polar_longitudinal_frequency_cm-1": 373}, "ground_state": {"method": "r²SCAN+rVV10", "program": "dft", "energy_above_hull_meV_per_atom": 82, "magnetic_order": "none"}, "notes_on_the_results": {"notes": ["The least direct gap is only 0.46 eV in r²SCAN+rVV10, whose gaps are usually too narrow, so the electronic permittivity and the figures that grow with it may be too large. In our tests r²SCAN's ε∞ was 7% above measurement in GaAs, but 29% in Cu₂O, whose band edge has d states.", "Of the 2.01 that the ions add to the mean permittivity, 0.69 comes from the vibration at 240 cm⁻¹ (kinetic energy 84% Al and 16% Te), 0.37 from that at 265 cm⁻¹ (80% Al and 20% Te) and 0.25 from that at 357 cm⁻¹ (88% Al and 12% Te). The lowest vibration that adds 0.1 or more is at 142 cm⁻¹ (62% Te and 37% Ag), and adds 0.17. The polar vibrations' mean frequency, weighted by what each adds and taken over inverse squares, is 190 cm⁻¹. That leaves out those under 91 cm⁻¹, which together add only 0.07.", "The lowest optical vibration's kinetic energy is 55% Ag and 45% Te, and the highest one's 88% Al and 12% Te.", "The lowest frequency is too near zero to tell whether the crystal would distort, since for such a vibration a real one under 20 cm⁻¹ can't be told from an imaginary one.", "The remaining notes are on the crystal's structure and ground state.", "The crystal lies 82 meV per atom above another structure of this formula, a measured one (COD 1509169) in space group I-42d."]}, "run_times": {"this_property": ["r²SCAN+rVV10 finite-difference Γ-point phonons with their ground state (8 atoms, 144 k-points): 84 s on 16 vCPUs (AMD EPYC).", "r²SCAN DFPT permittivity and Born charges with their ground state (8 atoms, 144 k-points, further k-points of its own for the field's response): 51 s on 16 vCPUs (AMD EPYC).", "Together these used 36 vCPU-minutes."]}}